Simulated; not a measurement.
{"formula": "Ni3Al", "space_group": "Pm-3m", "property": "lattice thermal conductivity", "of": {"temperature_K": 300}, "method": {"name": "the phonons' Boltzmann equation with three-phonon, four-phonon and isotope scattering but none by electrons or spins, and wave-like tunnelling between branches, on forces from r²SCAN", "program": "The DFT code, phono3py 4.13 and FourPhonon 1.3, with our own scripts for the force constants", "known_error": "In our test on six metals, against the lattice's part in published calculations that have the electrons' scattering, three came within 15% and three were about 2 to 4 times too high, and four carbides and nitrides that we checked for their high values were 4 to 9 times too high."}, "notes": ["The conductivity is a mean over directions, for the perfect lattice as it is at 0 K, whether or not that survives to this temperature.", "The force constants were fitted to the forces in 72 randomly displaced supercells, without the long-range forces of Born charges, which need a gap.", "The forces are those of its ferromagnetic order at 0 K. Heat that the spins carry is left out, and so is their scattering of phonons.", "In r²SCAN the crystal has no gap, or one of under 0.1 eV. Heat that electrons carry, which is most of a good metal's, is left out, and so is their scattering of phonons. In our test, InAs, InSb and black phosphorus, whose calculated gaps are under 0.1 eV, came within 13% of their measured conductivities. Cu, TiC and θ-TaN came within 15% of the lattice's part in published calculations that have that scattering, but W was 4 times as high. Al was about 2 to 3.5 times as high as published even without it.", "The strongest bonds set the cubic forces' share, which says little of a loosely held atom.", "The carriers' medians are weighted by the heat that each mode carries, and that of the free path needn't be the product of the other two. These medians follow whichever modes still carry the heat, so more scattering can raise them.", "Branches are counted from the lowest at each wavevector.", "The phonons' mesh has 3,375 wavevectors, and a listed mode's share of the heat is that of all its equivalent wavevectors together. The modes nearest Γ also stand for the longer waves that the mesh misses, so their shares, and those of the lowest frequencies, depend on the mesh.", "Tunnelling between branches is in the conductivity, and is left out of the shares of the heat and of the medians. Tunnelling isn't calculated again for any figure in grains, with one isotope or without four-phonon scattering.", "The grains' walls are taken to scatter every phonon.", "The heat capacity and the diffusivity too are the vibrations' alone.", "The supercells' electrons are smeared by 0.2 eV, which weakens any anomaly that comes from the Fermi surface.", "Wavevectors q are in the reciprocal axes of the conventional cell.", "The remaining notes are on the crystal's structure and ground state.", "r²SCAN can give a metal moments that are too large, or that the real one lacks, and can choose the wrong order."], "structure": {"cell": {"a": 3.526}, "sites": [["Ni", "3c", 0, 0.5, 0.5], ["Al", "1a", 0, 0, 0]], "relaxed_in": "r²SCAN", "starting_structure": "a calculated one from the Materials Project"}, "values": {"conductivity_W_per_m_K": 20, "isotopically_pure_conductivity_W_per_m_K": 22, "conductivity_in_100_nm_grains_W_per_m_K": 15, "lattice_thermal_diffusivity_mm2_per_s": 6.0, "isochoric_heat_capacity_MJ_per_m3_K": 3.39, "heat_carriers": {"median_free_path_nm": 24, "median_speed_km_per_s": 3.3, "median_lifetime_ps": 6.1, "percent_of_heat_capacity_that_carries_half_the_heat": 3.9}, "frequency_below_which_heat_is_carried_cm-1": {"50%": 122, "90%": 221}, "percent_of_heat_by_frequency_cm-1": {"0 to 50": 13, "50 to 75": 12, "75 to 100": 13, "100 to 125": 13, "125 to 150": 12, "150 to 175": 10, "175 to 200": 10, "200 to 225": 8, "225 to 250": 7, "over 250": 2}, "percent_of_heat_by_branch": {"1": 26, "2": 19, "3": 29, "4": 3, "5": 4, "6": 4, "7 to 12": 15}, "modes_that_carry_the_most_heat": [{"branch": 3, "at": "q = (1/15, 0, 0)", "equivalent_wavevectors": 6, "frequency_cm-1": 37, "speed_km_per_s": 5.9, "lifetime_ps": 100, "percent_of_heat": 5.4}, {"branch": 3, "at": "q = (1/15, 1/15, 0)", "equivalent_wavevectors": 12, "frequency_cm-1": 60, "speed_km_per_s": 6.6, "lifetime_ps": 25, "percent_of_heat": 2.8}, {"branch": 3, "at": "q = (2/15, 1/15, 0)", "equivalent_wavevectors": 24, "frequency_cm-1": 90, "speed_km_per_s": 6.1, "lifetime_ps": 14, "percent_of_heat": 2.2}, {"branch": 3, "at": "q = (2/15, 0, 0)", "equivalent_wavevectors": 6, "frequency_cm-1": 74, "speed_km_per_s": 5.7, "lifetime_ps": 54, "percent_of_heat": 1.9}, {"branch": 1, "at": "q = (2/15, 1/15, 0)", "equivalent_wavevectors": 24, "frequency_cm-1": 45, "speed_km_per_s": 4.2, "lifetime_ps": 24, "percent_of_heat": 1.8}, {"branch": 3, "at": "q = (2/15, 1/15, 1/15)", "equivalent_wavevectors": 24, "frequency_cm-1": 103, "speed_km_per_s": 6.3, "lifetime_ps": 10.0, "percent_of_heat": 1.6}, {"branch": 1, "at": "q = (1/15, 0, 0)", "equivalent_wavevectors": 6, "frequency_cm-1": 28, "speed_km_per_s": 4.3, "lifetime_ps": 44, "percent_of_heat": 1.2}, {"branch": 2, "at": "q = (1/15, 0, 0)", "equivalent_wavevectors": 6, "frequency_cm-1": 28, "speed_km_per_s": 4.3, "lifetime_ps": 44, "percent_of_heat": 1.2}], "heat_capacity_weighted_anharmonic_linewidth_percent_of_frequency": 0.97, "cubic_forces_at_classical_thermal_displacements_percent_of_harmonic": 15, "four_phonon_percent_of_heat_carrying_phonons_scattering": 7, "tunnelling_percent_of_conductivity": 1}, "measured": ["Measured: thermal conductivity 28.85 W/(m K) (L1_2).", "Measured: thermal conductivity 28.85 W/(m K) (L1_2, 300 K, smoothed values).", "Measured: thermal conductivity 30.13 W/(m K) (polycrystal, 300 K, annealed, residual resistivity 1.64 uohm cm)."], "ground_state": {"method": "r²SCAN", "program": "dft", "energy_above_hull_meV_per_atom": 0, "magnetic_order": "ferromagnetic"}, "notes_on_the_results": {"notes": ["The conductivity would be 9% higher without four-phonon scattering, and 3% lower in the relaxation-time approximation.", "Our own correction for the longest sound waves, which phono3py's mesh samples poorly, gives 6% of the conductivity.", "A separate calculation of its harmonic spectrum, by frozen waves, found no imaginary mode at its own wavevectors."]}, "run_times": {"this_property": ["Drawing of randomly displaced supercells: 1 s on 4 vCPUs (AMD EPYC).", "r²SCAN single point, 76 runs (spin-polarised): from 22 s (16 atoms, 4×4×4 k-mesh) to 6.6 min (32 atoms, 150 k-points) on 16 vCPUs, summing to 2.1 h.", "phono3py and FourPhonon, phonon Boltzmann transport with three-phonon scattering and randomly sampled four-phonon processes, after a fit of force constants to given forces (4 atoms, 3,375 three-phonon q-points): 94 s on 16 vCPUs (AMD EPYC).", "Together these used 35 vCPU-hours."]}}